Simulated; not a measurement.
{"material": "amorphous In₀.₉P₀.₁O₁.₆ on Si", "family": "amorphous insulators on silicon, germanium and other cubic channels", "design": {"channel": "Si", "host": "In", "guest": "P", "share": 0.1, "nitrogen": 0}, "what": "one periodic stack of amorphous In₀.₉P₀.₁O₁.₆ and Si(001), with two interfaces", "formula": "In45O96P5Si88", "method": "A stack is periodic, with two abrupt interfaces on Si(001), and has no native oxide, interlayer, hydrogen or fixed charge. The insulator has just enough extra anions to take the electrons of the faces' cut bonds. The insulator was melted and quenched between the faces by the learned potential PET-MAD, with every mass set to 25 u, under restraints that keep the channel whole, its back bonds free of anions, the anions apart and the film unpolarised. Then r²SCAN relaxed it for up to about eight steps at one k-point, with the channel's inner planes held, and lined up the two sides by the potentials at their atoms. The insulator's edges are medians over 6 cells of the glass alone, which PET-MAD quenched and r²SCAN relaxed. They are from PBE0 with 1/ε∞ of exact exchange, in one snapshot of PET-MAD's zero-point and 300 K vibrations. The channel's edges are HSE06's at r²SCAN's lattice, with the valence edge raised as spin–orbit coupling raises r²SCAN's. The code is our DFT code, but for the channel's lattice and spin–orbit shift and the glass's ε∞, which are VASP's.", "check_against_measurements": {"summary": "This method failed its check, against internal photoemission from one group on 12 channels and photoemission from seven groups on silicon. Between channels, a change in the insulator's conduction edge over the channel's valence edge was 0.68 eV off (root mean square), where 0.5 was allowed and predicting no change gives 0.70. A change of insulator was 0.69 eV off for electrons, against 0.64, and 0.87 for holes, against 0.92. Without silica, both were about twice as far off as predicting no change. Against internal photoemission, the conduction edges of insulators other than silica lay 0.5 eV too low on silicon, on average, and 0.5 eV too high on germanium. Barriers for holes were 0.7 eV too high on average, and Al₂O₃'s and HfO₂'s on silicon 0.9 to 2.3 eV too high. Nine of the alloy channels weren't compared, SiGe among them. The channel's gap, which the barrier for electrons subtracts, is unchecked, as are the density, the permittivity and the bonds.", "properties": {}}, "caveats": ["The potential feels no long-range field, and it sets where the ions near the interface end up, and so the interface's dipole. Melting eight pairs again in r²SCAN moved their mean barriers by up to 0.7 eV, and the standard errors leave that out.", "A stack has a gap if r²SCAN gives it over 0.3 eV at its one k-point. The others are averaged in, and the mean is unsound if they are the majority.", "By our own rule, a cell is partly crystallised if its cations' strongest Bragg peak is over half a perfect crystal's. Glassy ones have 0.15 to 0.4 of it, and some lie between.", "The hybrid's gaps of these glasses can miss those of real films by about 2 eV either way. Silica's is 9.9 eV against a measured 8.9 (Afanas'ev and Stesmans, 2000)."], "this_stack": {"electron_barrier_ev": null, "hole_barrier_ev": null, "r2scan_gap_at_one_k_point_ev": 0.106}, "mean_of_all_stacks": {"electron_barrier_ev": null, "hole_barrier_ev": null, "percent_with_a_gap": 20.0}, "partly_crystallised": false, "strongest_bragg_peak_of_the_cations": 0.248, "mean_atom_of_the_channel_faces": {"bonds_to_insulator_anions": 2.062, "bonds_to_insulator_cations": 0.0, "bonds_along_the_face": 0.0, "share_with_under_four_bonds": 0.0}, "largest_force_left_ev_angstrom": 0.064, "quench_ps": 15.0, "structure_from_learned_potential": {"lattice_angstrom": [[10.88, 0.0, 0.0], [0.0, 10.88, 0.0], [0.0, 0.0, 32.541]], "sites_fractional": [["Si", 0.9801, 0.983, 0.4238], ["Si", 0.2694, 0.2755, 0.4206], ["Si", 0.0158, 0.5328, 0.4232], ["Si", 0.2352, 0.7326, 0.422], ["Si", 0.5124, 0.024, 0.4246], ["Si", 0.7283, 0.2257, 0.4193], ["Si", 0.4736, 0.4822, 0.4134], ["Si", 0.7701, 0.7732, 0.4226], ["Si", 0.1182, 0.3789, 0.3801], ["Si", 0.3742, 0.1278, 0.3784], ["Si", 0.1259, 0.878, 0.38], ["Si", 0.3665, 0.6269, 0.3743], ["Si", 0.6248, 0.3718, 0.3763], ["Si", 0.8734, 0.12, 0.3776], ["Si", 0.6197, 0.8769, 0.381], ["Si", 0.8744, 0.631, 0.3776], ["Si", 0.9984, 0.2498, 0.3367], ["Si", 0.2498, 0.0009, 0.3365], ["Si", 0.0021, 0.7537, 0.3356], ["Si", 0.2433, 0.4974, 0.3345], ["Si", 0.4993, 0.2482, 0.3344], ["Si", 0.747, 0.9965, 0.3357], ["Si", 0.5006, 0.7512, 0.336], ["Si", 0.751, 0.5011, 0.336], ["Si", 0.125, 0.125, 0.2925], ["Si", 0.375, 0.375, 0.2925], ["Si", 0.125, 0.625, 0.2925], ["Si", 0.375, 0.875, 0.2925], ["Si", 0.625, 0.125, 0.2925], ["Si", 0.875, 0.375, 0.2925], ["Si", 0.625, 0.625, 0.2925], ["Si", 0.875, 0.875, 0.2925], ["Si", 0.0, 0.0, 0.2508], ["Si", 0.25, 0.25, 0.2508], ["Si", 0.0, 0.5, 0.2508], ["Si", 0.25, 0.75, 0.2508], ["Si", 0.5, 0.0, 0.2508], ["Si", 0.75, 0.25, 0.2508], ["Si", 0.5, 0.5, 0.2508], ["Si", 0.75, 0.75, 0.2508], ["Si", 0.125, 0.375, 0.209], ["Si", 0.375, 0.125, 0.209], ["Si", 0.125, 0.875, 0.209], ["Si", 0.375, 0.625, 0.209], ["Si", 0.625, 0.375, 0.209], ["Si", 0.875, 0.125, 0.209], ["Si", 0.625, 0.875, 0.209], ["Si", 0.875, 0.625, 0.209], ["Si", 0.0, 0.25, 0.1672], ["Si", 0.25, 0.0, 0.1672], ["Si", 0.0, 0.75, 0.1672], ["Si", 0.25, 0.5, 0.1672], ["Si", 0.5, 0.25, 0.1672], ["Si", 0.75, 0.0, 0.1672], ["Si", 0.5, 0.75, 0.1672], ["Si", 0.75, 0.5, 0.1672], ["Si", 0.125, 0.125, 0.1254], ["Si", 0.375, 0.375, 0.1254], ["Si", 0.125, 0.625, 0.1254], ["Si", 0.375, 0.875, 0.1254], ["Si", 0.625, 0.125, 0.1254], ["Si", 0.875, 0.375, 0.1254], ["Si", 0.625, 0.625, 0.1254], ["Si", 0.875, 0.875, 0.1254], ["Si", 0.0024, 0.0015, 0.0822], ["Si", 0.2486, 0.2468, 0.0819], ["Si", 0.0002, 0.4975, 0.083], ["Si", 0.244, 0.7551, 0.0846], ["Si", 0.5, 0.0008, 0.0837], ["Si", 0.7488, 0.2536, 0.0829], ["Si", 0.5031, 0.5007, 0.0826], ["Si", 0.7505, 0.7463, 0.083], ["Si", 0.1219, 0.3716, 0.0401], ["Si", 0.3791, 0.1235, 0.0396], ["Si", 0.1254, 0.876, 0.0388], ["Si", 0.3652, 0.6251, 0.0459], ["Si", 0.6288, 0.3772, 0.038], ["Si", 0.881, 0.1342, 0.0427], ["Si", 0.6231, 0.8721, 0.0435], ["Si", 0.8745, 0.6204, 0.0405], ["Si", 0.9879, 0.2647, 0.9933], ["Si", 0.2793, 0.975, 0.9975], ["Si", 0.0222, 0.7216, 0.0001], ["Si", 0.2518, 0.4986, 0.0005], ["Si", 0.4688, 0.284, 0.9994], ["Si", 0.7503, 0.0057, 0.0061], ["Si", 0.4775, 0.7569, 0.0044], ["Si", 0.7788, 0.4766, 0.9946], ["O", 0.9054, 0.4545, 0.6038], ["O", 0.4742, 0.2761, 0.8167], ["O", 0.491, 0.0337, 0.8951], ["O", 0.743, 0.5273, 0.9488], ["O", 0.9858, 0.7364, 0.9514], ["In", 0.8377, 0.4481, 0.8979], ["O", 0.106, 0.4607, 0.6698], ["O", 0.823, 0.6579, 0.6587], ["O", 0.9667, 0.4969, 0.7396], ["O", 0.3265, 0.5277, 0.6186], ["O", 0.7406, 0.5314, 0.526], ["In", 0.0258, 0.3194, 0.5858], ["O", 0.4699, 0.5294, 0.6994], ["In", 0.9094, 0.4837, 0.6733], ["O", 0.1408, 0.9679, 0.6939], ["O", 0.42, 0.2681, 0.597], ["In", 0.4659, 0.9144, 0.6554], ["O", 0.4808, 0.5203, 0.5497], ["O", 0.7239, 0.7871, 0.8213], ["In", 0.0819, 0.1318, 0.7871], ["O", 0.8986, 0.138, 0.7614], ["O", 0.8676, 0.0182, 0.6782], ["O", 0.1342, 0.2039, 0.7245], ["In", 0.8248, 0.8254, 0.7255], ["In", 0.6007, 0.6442, 0.9144], ["O", 0.7209, 0.1347, 0.8122], ["P", 0.1488, 0.661, 0.5515], ["O", 0.7359, 0.7208, 0.4685], ["O", 0.5211, 0.6614, 0.9707], ["O", 0.2464, 0.0186, 0.9511], ["O", 0.4667, 0.7641, 0.882], ["O", 0.8515, 0.9273, 0.9823], ["O", 0.3502, 0.0739, 0.6543], ["In", 0.5719, 0.1479, 0.581], ["O", 0.1818, 0.5286, 0.5408], ["In", 0.6356, 0.6185, 0.678], ["P", 0.7544, 0.0033, 0.6501], ["In", 0.509, 0.3592, 0.7501], ["O", 0.3209, 0.4278, 0.7582], ["O", 0.5227, 0.4819, 0.8875], ["O", 0.0235, 0.9637, 0.8977], ["In", 0.1865, 0.6249, 0.6536], ["In", 0.3291, 0.4081, 0.5573], ["O", 0.2228, 0.2279, 0.4636], ["O", 0.8123, 0.7536, 0.5573], ["O", 0.1323, 0.6166, 0.9928], ["O", 0.8776, 0.8748, 0.4332], ["O", 0.6226, 0.1248, 0.4324], ["In", 0.1213, 0.6179, 0.9236], ["In", 0.8483, 0.178, 0.8569], ["O", 0.8846, 0.2903, 0.6745], ["In", 0.3974, 0.0931, 0.836], ["O", 0.1932, 0.6605, 0.7194], ["O", 0.1242, 0.9649, 0.6153], ["In", 0.6964, 0.2867, 0.6799], ["In", 0.6212, 0.1441, 0.9245], ["O", 0.0148, 0.5022, 0.8879], ["O", 0.1293, 0.629, 0.4305], ["O", 0.3816, 0.8632, 0.9829], ["In", 0.8036, 0.4619, 0.7698], ["O", 0.8244, 0.3757, 0.8321], ["O", 0.085, 0.9379, 0.79], ["O", 0.1038, 0.3631, 0.7962], ["O", 0.6943, 0.8098, 0.9146], ["O", 0.9683, 0.1965, 0.5399], ["In", 0.133, 0.403, 0.7312], ["O", 0.8818, 0.6199, 0.8058], ["P", 0.8152, 0.6965, 0.8395], ["In", 0.129, 0.1388, 0.5081], ["O", 0.8843, 0.3727, 0.9812], ["In", 0.1384, 0.1196, 0.9024], ["In", 0.0102, 0.1489, 0.6783], ["In", 0.7954, 0.1838, 0.5153], ["In", 0.621, 0.3779, 0.8432], ["In", 0.8699, 0.8817, 0.9212], ["O", 0.268, 0.7413, 0.5555], ["O", 0.0225, 0.0376, 0.4669], ["O", 0.1098, 0.2116, 0.6296], ["In", 0.3507, 0.8964, 0.9111], ["O", 0.7975, 0.931, 0.6118], ["O", 0.3637, 0.3878, 0.0033], ["O", 0.4838, 0.2688, 0.9492], ["O", 0.4228, 0.9342, 0.7201], ["O", 0.9506, 0.5121, 0.4665], ["O", 0.0449, 0.2132, 0.9516], ["In", 0.3562, 0.8872, 0.5106], ["O", 0.9179, 0.7601, 0.8642], ["O", 0.6602, 0.931, 0.6745], ["O", 0.144, 0.6951, 0.8104], ["O", 0.3755, 0.3795, 0.4303], ["O", 0.6534, 0.7375, 0.7302], ["O", 0.46, 0.9811, 0.4676], ["O", 0.2534, 0.9891, 0.8638], ["In", 0.2571, 0.1197, 0.5995], ["In", 0.3363, 0.6748, 0.843], ["In", 0.2847, 0.3373, 0.8171], ["O", 0.7913, 0.2722, 0.4608], ["O", 0.0327, 0.1725, 0.8487], ["O", 0.2875, 0.2419, 0.8777], ["In", 0.5873, 0.6183, 0.5033], ["O", 0.216, 0.7521, 0.8916], ["O", 0.0861, 0.6605, 0.5953], ["In", 0.3673, 0.3906, 0.9092], ["O", 0.5299, 0.7338, 0.6361], ["O", 0.0442, 0.7913, 0.659], ["O", 0.2695, 0.8122, 0.6506], ["O", 0.7218, 0.2886, 0.8959], ["In", 0.8829, 0.6455, 0.506], ["O", 0.7459, 0.6007, 0.8671], ["O", 0.1971, 0.2742, 0.556], ["O", 0.4254, 0.7179, 0.7887], ["O", 0.2928, 0.7769, 0.4642], ["O", 0.0572, 0.719, 0.5222], ["O", 0.759, 0.0377, 0.8915], ["O", 0.7241, 0.9832, 0.7547], ["O", 0.5157, 0.9694, 0.594], ["O", 0.5174, 0.9608, 0.8149], ["O", 0.6997, 0.13, 0.6369], ["In", 0.7243, 0.4489, 0.5809], ["P", 0.1481, 0.8903, 0.6534], ["In", 0.9096, 0.7548, 0.6114], ["O", 0.7309, 0.4644, 0.7089], ["In", 0.3621, 0.6165, 0.7418], ["O", 0.5299, 0.5569, 0.4502], ["In", 0.6659, 0.88, 0.5604], ["O", 0.6175, 0.4679, 0.787], ["O", 0.2832, 0.1453, 0.7842], ["O", 0.6904, 0.2784, 0.5592], ["O", 0.4983, 0.273, 0.6939], ["O", 0.6545, 0.096, 0.9833], ["In", 0.5466, 0.8629, 0.7626], ["In", 0.4408, 0.3974, 0.6484], ["P", 0.7598, 0.1154, 0.7671], ["In", 0.0598, 0.5269, 0.8252], ["In", 0.4308, 0.6724, 0.5866], ["In", 0.6224, 0.9068, 0.8646], ["O", 0.263, 0.0313, 0.5395], ["O", 0.676, 0.0483, 0.5335], ["O", 0.2562, 0.4958, 0.9479], ["O", 0.6882, 0.2149, 0.7426], ["In", 0.0989, 0.8653, 0.849], ["O", 0.5154, 0.7755, 0.5349], ["O", 0.2687, 0.4983, 0.8554], ["In", 0.0656, 0.7775, 0.7514], ["In", 0.2998, 0.0839, 0.717], ["O", 0.6278, 0.4412, 0.6355]]}, "structure_after_r2scan": {"lattice_angstrom": [[10.88, 0.0, 0.0], [0.0, 10.88, 0.0], [0.0, 0.0, 32.541]], "sites_fractional": [["Si", 0.9811, 0.985, 0.4226], ["Si", 0.2738, 0.276, 0.4216], ["Si", 0.0191, 0.5303, 0.4213], ["Si", 0.2367, 0.7322, 0.4207], ["Si", 0.5144, 0.02, 0.4236], ["Si", 0.73, 0.2234, 0.4192], ["Si", 0.4757, 0.4838, 0.4116], ["Si", 0.775, 0.7705, 0.4225], ["Si", 0.1212, 0.376, 0.3798], ["Si", 0.3746, 0.1264, 0.3786], ["Si", 0.1268, 0.8789, 0.3791], ["Si", 0.367, 0.6277, 0.3727], ["Si", 0.6279, 0.3713, 0.376], ["Si", 0.8747, 0.1209, 0.3765], ["Si", 0.6219, 0.8728, 0.3808], ["Si", 0.8754, 0.629, 0.3768], ["Si", 0.9998, 0.2499, 0.3362], ["Si", 0.2505, 0.0016, 0.3362], ["Si", 0.0023, 0.7534, 0.3358], ["Si", 0.2434, 0.4967, 0.3346], ["Si", 0.4997, 0.2479, 0.3352], ["Si", 0.747, 0.9957, 0.3361], ["Si", 0.5014, 0.7513, 0.3354], ["Si", 0.7513, 0.5008, 0.3355], ["Si", 0.125, 0.125, 0.2925], ["Si", 0.375, 0.375, 0.2925], ["Si", 0.125, 0.625, 0.2925], ["Si", 0.375, 0.875, 0.2925], ["Si", 0.625, 0.125, 0.2925], ["Si", 0.875, 0.375, 0.2925], ["Si", 0.625, 0.625, 0.2925], ["Si", 0.875, 0.875, 0.2925], ["Si", 0.0, 0.0, 0.2508], ["Si", 0.25, 0.25, 0.2508], ["Si", 0.0, 0.5, 0.2508], ["Si", 0.25, 0.75, 0.2508], ["Si", 0.5, 0.0, 0.2508], ["Si", 0.75, 0.25, 0.2508], ["Si", 0.5, 0.5, 0.2508], ["Si", 0.75, 0.75, 0.2508], ["Si", 0.125, 0.375, 0.209], ["Si", 0.375, 0.125, 0.209], ["Si", 0.125, 0.875, 0.209], ["Si", 0.375, 0.625, 0.209], ["Si", 0.625, 0.375, 0.209], ["Si", 0.875, 0.125, 0.209], ["Si", 0.625, 0.875, 0.209], ["Si", 0.875, 0.625, 0.209], ["Si", 0.0, 0.25, 0.1672], ["Si", 0.25, 0.0, 0.1672], ["Si", 0.0, 0.75, 0.1672], ["Si", 0.25, 0.5, 0.1672], ["Si", 0.5, 0.25, 0.1672], ["Si", 0.75, 0.0, 0.1672], ["Si", 0.5, 0.75, 0.1672], ["Si", 0.75, 0.5, 0.1672], ["Si", 0.125, 0.125, 0.1254], ["Si", 0.375, 0.375, 0.1254], ["Si", 0.125, 0.625, 0.1254], ["Si", 0.375, 0.875, 0.1254], ["Si", 0.625, 0.125, 0.1254], ["Si", 0.875, 0.375, 0.1254], ["Si", 0.625, 0.625, 0.1254], ["Si", 0.875, 0.875, 0.1254], ["Si", 0.0022, 0.0024, 0.0819], ["Si", 0.2495, 0.2462, 0.0815], ["Si", 0.0023, 0.4955, 0.083], ["Si", 0.2449, 0.754, 0.0842], ["Si", 0.5013, 0.9994, 0.0833], ["Si", 0.7508, 0.252, 0.0832], ["Si", 0.503, 0.5005, 0.0829], ["Si", 0.75, 0.7474, 0.0834], ["Si", 0.1242, 0.3711, 0.0387], ["Si", 0.381, 0.1235, 0.0389], ["Si", 0.1262, 0.8775, 0.0382], ["Si", 0.367, 0.6243, 0.0452], ["Si", 0.6285, 0.3748, 0.0391], ["Si", 0.8807, 0.1344, 0.0417], ["Si", 0.624, 0.8709, 0.0425], ["Si", 0.8775, 0.6225, 0.0417], ["Si", 0.9882, 0.2647, 0.9928], ["Si", 0.2796, 0.9774, 0.9971], ["Si", 0.0253, 0.7206, 0.0008], ["Si", 0.2572, 0.496, 0.9999], ["Si", 0.4751, 0.28, 0.9984], ["Si", 0.7517, 0.0044, 0.0058], ["Si", 0.4771, 0.7578, 0.0041], ["Si", 0.7768, 0.4797, 0.999], ["O", 0.9091, 0.4424, 0.603], ["O", 0.4932, 0.2618, 0.8205], ["O", 0.5032, 0.0278, 0.8932], ["O", 0.737, 0.5318, 0.9532], ["O", 0.9877, 0.7344, 0.9516], ["In", 0.8528, 0.4387, 0.9122], ["O", 0.1167, 0.4412, 0.667], ["O", 0.8341, 0.6535, 0.6601], ["O", 0.9706, 0.4832, 0.735], ["O", 0.3345, 0.5082, 0.6146], ["O", 0.7465, 0.5153, 0.5231], ["In", 0.0256, 0.2968, 0.5905], ["O", 0.4595, 0.5365, 0.6888], ["In", 0.9181, 0.4684, 0.6711], ["O", 0.1543, 0.9525, 0.6929], ["O", 0.4281, 0.2525, 0.5959], ["In", 0.4776, 0.8976, 0.6536], ["O", 0.4871, 0.5037, 0.5459], ["O", 0.731, 0.7625, 0.8219], ["In", 0.0972, 0.1163, 0.7858], ["O", 0.9205, 0.1114, 0.7504], ["O", 0.881, 0.9929, 0.6752], ["O", 0.1506, 0.194, 0.7246], ["In", 0.84, 0.7916, 0.7187], ["In", 0.6077, 0.643, 0.9146], ["O", 0.7676, 0.0819, 0.8083], ["P", 0.1583, 0.6491, 0.5504], ["O", 0.746, 0.7148, 0.4683], ["O", 0.5144, 0.6687, 0.9675], ["O", 0.2496, 0.0208, 0.9498], ["O", 0.4772, 0.7642, 0.8802], ["O", 0.8533, 0.9272, 0.9812], ["O", 0.3621, 0.0586, 0.6532], ["In", 0.5797, 0.1314, 0.5791], ["O", 0.1943, 0.5204, 0.5367], ["In", 0.6401, 0.602, 0.6744], ["P", 0.7672, 0.9841, 0.6473], ["In", 0.5245, 0.3073, 0.7566], ["O", 0.3436, 0.4001, 0.7573], ["O", 0.521, 0.4867, 0.8855], ["O", 0.0311, 0.9585, 0.8955], ["In", 0.2075, 0.6036, 0.6549], ["In", 0.3327, 0.394, 0.5568], ["O", 0.2303, 0.231, 0.4654], ["O", 0.8194, 0.7316, 0.5581], ["O", 0.1361, 0.6169, 0.9925], ["O", 0.8789, 0.8766, 0.4312], ["O", 0.6226, 0.1231, 0.4298], ["In", 0.1255, 0.6195, 0.925], ["In", 0.856, 0.1791, 0.8541], ["O", 0.8918, 0.2729, 0.6699], ["In", 0.4102, 0.0789, 0.836], ["O", 0.2066, 0.6214, 0.7228], ["O", 0.1435, 0.9371, 0.6138], ["In", 0.7048, 0.2694, 0.6793], ["In", 0.632, 0.1437, 0.9231], ["O", 0.0201, 0.4933, 0.891], ["O", 0.1303, 0.6289, 0.4274], ["O", 0.382, 0.8657, 0.9822], ["In", 0.808, 0.4523, 0.7667], ["O", 0.8191, 0.3489, 0.8216], ["O", 0.0973, 0.9226, 0.7881], ["O", 0.1172, 0.3614, 0.7946], ["O", 0.7087, 0.8033, 0.9109], ["O", 0.973, 0.1851, 0.5407], ["In", 0.1462, 0.4014, 0.7309], ["O", 0.8926, 0.5996, 0.8065], ["P", 0.8259, 0.6762, 0.8406], ["In", 0.1347, 0.1348, 0.5083], ["O", 0.8838, 0.3778, 0.9796], ["In", 0.1426, 0.1167, 0.902], ["In", 0.015, 0.1325, 0.6832], ["In", 0.8042, 0.1655, 0.514], ["In", 0.6365, 0.3942, 0.8439], ["In", 0.8791, 0.8805, 0.9214], ["O", 0.2767, 0.7315, 0.5542], ["O", 0.0216, 0.0434, 0.4655], ["O", 0.1105, 0.1806, 0.6309], ["In", 0.3605, 0.8924, 0.9121], ["O", 0.8121, 0.9185, 0.6078], ["O", 0.3692, 0.3844, 0.9987], ["O", 0.4952, 0.2664, 0.9476], ["O", 0.4411, 0.9215, 0.7184], ["O", 0.9573, 0.5042, 0.4648], ["O", 0.0367, 0.2171, 0.9485], ["In", 0.3648, 0.8791, 0.5101], ["O", 0.9281, 0.7442, 0.864], ["O", 0.6736, 0.9053, 0.6696], ["O", 0.1514, 0.6839, 0.8114], ["O", 0.3795, 0.3815, 0.4294], ["O", 0.6641, 0.7141, 0.7279], ["O", 0.464, 0.9769, 0.4668], ["O", 0.2635, 0.981, 0.8631], ["In", 0.263, 0.1031, 0.5995], ["In", 0.3496, 0.6653, 0.8443], ["In", 0.2955, 0.3254, 0.8178], ["O", 0.793, 0.2644, 0.4613], ["O", 0.0429, 0.1656, 0.8456], ["O", 0.2925, 0.238, 0.8781], ["In", 0.5942, 0.6044, 0.5008], ["O", 0.2259, 0.7457, 0.8913], ["O", 0.0998, 0.6436, 0.5947], ["In", 0.3734, 0.3858, 0.9111], ["O", 0.5474, 0.721, 0.6297], ["O", 0.0588, 0.7712, 0.6596], ["O", 0.2842, 0.7915, 0.6531], ["O", 0.7364, 0.2939, 0.8951], ["In", 0.8899, 0.632, 0.5057], ["O", 0.7597, 0.577, 0.8686], ["O", 0.1983, 0.2628, 0.5587], ["O", 0.4345, 0.7048, 0.7881], ["O", 0.2924, 0.7772, 0.4629], ["O", 0.0632, 0.7086, 0.5224], ["O", 0.7678, 0.04, 0.89], ["O", 0.7449, 0.9535, 0.7472], ["O", 0.5218, 0.9542, 0.5919], ["O", 0.5358, 0.9542, 0.8113], ["O", 0.709, 0.1107, 0.6361], ["In", 0.7285, 0.4338, 0.5782], ["P", 0.1623, 0.8703, 0.6537], ["In", 0.9255, 0.7403, 0.6103], ["O", 0.7382, 0.449, 0.7053], ["In", 0.3879, 0.5857, 0.7438], ["O", 0.5336, 0.5709, 0.4453], ["In", 0.6738, 0.8615, 0.5601], ["O", 0.6163, 0.4564, 0.7825], ["O", 0.3013, 0.1331, 0.7835], ["O", 0.6981, 0.2615, 0.5576], ["O", 0.5115, 0.2616, 0.6947], ["O", 0.6555, 0.0923, 0.9817], ["In", 0.5618, 0.8432, 0.7614], ["In", 0.4486, 0.3806, 0.6477], ["P", 0.7848, 0.0818, 0.7621], ["In", 0.0725, 0.5145, 0.8294], ["In", 0.4387, 0.6553, 0.5834], ["In", 0.6373, 0.9033, 0.8624], ["O", 0.2694, 0.0234, 0.5384], ["O", 0.6853, 0.029, 0.5317], ["O", 0.2597, 0.4962, 0.9469], ["O", 0.7022, 0.1844, 0.7422], ["In", 0.1096, 0.8563, 0.8485], ["O", 0.5234, 0.7619, 0.5324], ["O", 0.2747, 0.4901, 0.8536], ["In", 0.078, 0.7521, 0.7533], ["In", 0.3132, 0.0681, 0.7158], ["O", 0.6335, 0.4274, 0.633]]}, "definitions": "The barrier for holes is the channel's valence edge less the insulator's, and that for electrons is the insulator's conduction edge less the channel's. By our own rule, the glass's valence edge passes over one filled level for every 20 anions, which in oxides usually puts it 0.2 to 0.7 eV under the highest, and with nitrogen can put it further. Its conduction edge passes over up to as many empty levels that are spread over fewer than ten atoms.", "notes_on_the_results": {"why_null": "Most of this design's stacks have no gap, so charge can cross their interfaces and pin the line-up. The mean barriers are left null, as are those of each stack with no gap."}, "run_times": ["r²SCAN and HSE06 on the channel's crystal in our DFT code (8 atoms): 26 s on 16 vCPUs (Intel Xeon).", "melt, quench and vibrations of the glass with PET-MAD, 6 runs (114 atoms): 1,797 to 3,970 s each on 4 vCPUs (AMD EPYC).", "r²SCAN relaxation of the glass in our DFT code, 6 runs (114 atoms): 369 to 705 s each on 16 vCPUs (AMD EPYC, Intel Xeon).", "levels of the glass in our DFT code, once with HSE06 and twice with dielectric-dependent PBE0, 6 runs (114 atoms): 285 to 582 s each on 16 vCPUs (AMD EPYC).", "melt and quench of the insulator on the channel with PET-MAD, 10 runs (234 atoms): 778 to 1,244 s each on 16 vCPUs (AMD EPYC).", "r²SCAN relaxation of the stack in our DFT code, 10 runs (234 atoms): 171 to 320 s each on 16 vCPUs (AMD EPYC, Intel Xeon)."]}